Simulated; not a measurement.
{"formula": "Zr2RuPt3Si4", "space_group": "P-4m2", "property": "band gap", "method": {"name": "HSE06, without phonons or spin–orbit coupling", "program": "dft", "known_error": "In our tests HSE06 closed several narrow gaps, of up to 0.3 eV, and an optical one of 0.75 eV. A zero can also be false where the real crystal has a lower symmetry."}, "structure": {"cell": {"a": 3.916, "c": 10.424}, "sites": [["Zr", "2g", 0, 0.5, 0.2228], ["Ru", "1a", 0, 0, 0], ["Pt", "1b", 0.5, 0.5, 0], ["Pt", "2g", 0, 0.5, 0.6378], ["Si", "1c", 0.5, 0.5, 0.5], ["Si", "1d", 0, 0, 0.5], ["Si", "2g", 0, 0.5, 0.8645]], "relaxed_in": "r²SCAN", "starting_structure": "a calculated one from the Alexandria database"}, "values": {"band_gap_eV": 0.0, "band_gap_with_spin_orbit_eV": null}, "ground_state": {"method": "r²SCAN", "program": "dft", "energy_above_hull_meV_per_atom": 40, "band_gap_eV": 0.0, "band_gap_with_spin_orbit_eV": 0.0, "magnetic_order": "none"}, "notes_on_the_results": {"notes": ["HSE06 with spin–orbit coupling wasn't run, since so plain a metal would have no gap with it either."]}, "run_times": {"this_property": ["HSE06 single point with band energies (10 atoms, 147 k-points, bands at 9 k-points): 30 s on 16 vCPUs (AMD EPYC)."]}}